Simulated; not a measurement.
{"material": "CaMg₂ on 6H-SiC(0001)", "family": "contacts to silicon carbide", "design": {"semiconductor": "6H-SiC", "face": "(0001)", "contact": "CaMg2"}, "name": "CaMg₂ on 6H-SiC(0001)", "semiconductor": "6H-SiC", "semiconductor_face": "(0001)", "contact": "CaMg2", "contact_structure": "relaxed from COD 4313238", "contact_space_group": "P6_3/mmc", "spin": "none, so any magnetic order is left out", "terminating_element": null, "segregated_element": null, "method": "Periodic cells of alternating semiconductor and contact, each with two interfaces and its own orientation of the contact, which takes the strain. The learned potential PET-MAD chose each cell's endings and arrangement. Our DFT code then relaxed all but the semiconductor's middle in r²SCAN (PAW, 480 eV). A barrier joins r²SCAN's Fermi level to the bulk's HSE06 band edges through the electrostatic potential in that middle, with spin–orbit coupling in the valence edge. It is the named face's, and the interface energy is the mean of that face's and the opposite one's. The interface energy is against the bulk semiconductor and the strained contact, whose strain energy is the learned potential's, at the chemical potentials given, which are in the middle of any range that is left free, and against the pure element for any added atoms. That with no reservoir has each cell at the potentials that favour it least, of those that the two crystals allow. A relaxation has settled once its forces are under 0.12 eV/Å and the next step promises under 0.03 eV, or once they are under 0.35 eV/Å and two steps have gained under 0.03 eV.", "check_against_measurements": {"summary": "This method failed its comparison with measurements on such contacts. Against 8 published barriers of cleanly laid or reacted contacts on bare 6H-SiC, it was 0.39 eV off (root mean square), and 0.18 eV too high on average. Seven more, on oxygen-covered 3C-SiC, were 0.71 eV too low. Over all 15, the difference between two contacts was 0.51 eV off, which is worse than the 0.41 eV of predicting none, and had the right sign in only 12 of 23 pairs that differ by 0.2 eV or more. Most compounds, and interface energies, are unchecked. The calculated gaps are 0.11 to 0.14 eV under the measured ones in Hara's thesis (Kyoto University). So these values are this method's, and aren't known to be a real contact's.", "properties": {}}, "notes": ["with one cell, the barrier is that of the arrangement found, and another search could give a different one", "on this polar face the barrier is rough, as the potential's slope in the semiconductor's middle is followed in a straight line to the face", "every interface is clean and at 0 K; the search lets the outer 3 to 4 Å of each crystal mix, which for a reactive metal can take up most or all of the contact, as that may be only 11 Å thick", "the search is short and can miss the lowest arrangement, and the barriers have no image lowering or band bending", "the k-mesh is shifted to leave out the zone's centre, so states at a band's very edge aren't sampled; a negative barrier means that the Fermi level lies in the band, and its size is rough", "VASP supplied the band edges' small steps from the k-mesh to the true extrema, and the spin–orbit shift", "the search could add or remove outer atoms, so the element that meets the contact needn't be the one that usually ends this face"], "electron_barrier_eV": 1.01, "hole_barrier_eV": 1.9, "hse06_band_gap_eV": 2.91, "interface_energy_J_per_m2": 1.19, "interface_energy_with_no_reservoir_J_per_m2": 1.45, "values_are": "means over the cells", "cells_without_a_result": 0, "barrier_standard_error_eV": 0.27, "barrier_standard_error_is": "from the 0.27 eV by which such a contact's cells usually scatter", "chemical_potentials_against_the_elements_eV": {"Si": -0.36, "C": -0.36, "Ca": -0.2, "Mg": -0.1}, "cells": [{"contact_face": "(0001)", "contact_strains_percent": [-1.2, -1.2], "area_angstrom2": 32.8, "formula": "C36Ca8Mg16Si39", "electron_barrier_eV": 1.01, "hole_barrier_eV": 1.9, "interface_energy_J_per_m2": 1.19, "rough_electron_barrier_at_the_opposite_face_eV": 2.16, "k_mesh": [6, 6, 1], "largest_force_eV_per_angstrom": 0.06, "relaxation_settled": true, "thickest_mixed_layer_angstrom": 0.0, "contact_atoms": 24, "contact_atoms_over_3.6_angstrom_from_the_semiconductors": 18, "structure_from_the_learned_potential": {"lattice_angstrom": [[6.153, 0.0, 0.0], [-3.077, 5.329, 0.0], [1.542, -0.893, 44.44]], "species": ["Mg", "Mg", "Mg", "Ca", "Mg", "Ca", "Si", "Si", "Si", "C", "C", "C", "C", "Si", "Si", "Si", "Si", "C", "C", "C", "C", "Si", "Si", "Si", "Si", "C", "C", "C", "C", "Si", "Si", "Si", "Si", "C", "C", "C", "C", "Si", "Si", "Si", "Si", "C", "C", "C", "C", "Si", "Si", "Si", "Si", "C", "C", "C", "C", "Si", "Si", "Si", "Si", "C", "C", "C", "C", "Si", "Si", "Si", "Si", "C", "C", "C", "C", "Si", "Si", "Si", "Si", "C", "C", "C", "C", "Si", "Si", "Si", "Si", "Mg", "Mg", "Mg", "Ca", "Mg", "Ca", "Mg", "Mg", "Mg", "Ca", "Mg", "Ca", "Mg", "Mg", "Mg", "Ca", "Mg", "Ca"], "cartesian_positions_angstrom": [[-1.536, 4.434, -16.649], [-0.006, 1.783, -16.649], [1.523, 4.433, -16.65], [3.07, 1.772, -14.796], [-0.002, 0.0, -13.966], [-0.0, 3.546, -12.957], [4.307, 1.059, -12.216], [1.844, 1.056, -12.215], [3.076, 3.196, -12.216], [-0.002, 3.552, -10.422], [1.548, 0.894, -10.362], [4.601, 0.895, -10.363], [3.075, 3.539, -10.364], [-0.002, 1.825, -9.8], [-1.498, 4.415, -9.798], [1.494, 4.415, -9.801], [3.075, 1.776, -9.699], [-0.001, 1.774, -7.882], [-1.542, 4.442, -7.881], [1.539, 4.441, -7.883], [3.075, 1.776, -7.836], [-0.002, -0.001, -7.254], [-0.001, 5.318, -7.238], [1.528, 2.669, -7.238], [-1.531, 2.669, -7.239], [-0.001, 0.0, -5.348], [4.616, 2.666, -5.342], [3.075, -0.002, -5.342], [1.535, 2.665, -5.342], [1.538, 4.441, -4.723], [3.076, 1.776, -4.725], [-1.54, 4.441, -4.722], [-0.001, 1.775, -4.722], [1.538, 4.441, -2.831], [3.077, 1.776, -2.831], [-1.538, 4.441, -2.831], [0.0, 1.776, -2.831], [0.0, 3.553, -2.204], [1.538, 0.888, -2.204], [3.077, 3.553, -2.204], [4.615, 0.888, -2.204], [0.0, 3.553, -0.317], [1.538, 0.888, -0.317], [3.077, 3.553, -0.317], [4.615, 0.888, -0.317], [0.0, 0.0, 0.314], [4.615, 2.664, 0.314], [3.077, 0.0, 0.314], [1.538, 2.664, 0.314], [0.0, 0.0, 2.206], [4.615, 2.664, 2.206], [3.077, 0.0, 2.206], [1.538, 2.664, 2.206], [0.0, 3.553, 2.831], [1.538, 0.888, 2.831], [3.077, 3.553, 2.831], [4.615, 0.888, 2.831], [0.0, 3.554, 4.724], [1.539, 0.888, 4.723], [3.077, 3.553, 4.723], [4.615, 0.889, 4.725], [1.539, 4.44, 5.345], [3.076, 1.777, 5.346], [-1.538, 4.441, 5.346], [0.001, 1.777, 5.345], [1.538, 4.443, 7.244], [-0.0, 1.778, 7.242], [3.076, 1.778, 7.244], [-1.538, 4.443, 7.246], [0.002, 5.332, 7.864], [-3.079, 5.332, 7.863], [4.615, 2.664, 7.863], [1.538, 2.667, 7.868], [3.069, 5.334, 9.769], [0.004, 5.334, 9.77], [4.613, 2.66, 9.769], [1.536, 2.666, 9.777], [-1.539, 4.442, 10.383], [0.011, 1.786, 10.435], [3.062, 1.787, 10.436], [1.537, 4.427, 10.437], [3.067, 5.336, 12.578], [3.089, 0.008, 12.577], [4.616, 2.65, 12.58], [1.537, 2.664, 14.047], [-1.538, 4.442, 15.04], [4.615, 0.888, 15.669], [3.057, 3.541, 17.524], [1.536, 0.905, 17.525], [0.013, 3.544, 17.525], [4.614, 0.887, 19.458], [-1.539, 4.439, 20.094], [1.537, 2.662, 20.722], [3.066, 5.334, 22.656], [4.614, 2.651, 22.657], [0.007, 5.33, 22.657], [1.537, 2.66, 24.585], [-1.539, 4.438, 25.219], [4.616, 0.884, 25.864]]}, "structure_relaxed_in_r2scan": {"lattice_angstrom": [[6.153, 0.0, 0.0], [-3.077, 5.329, 0.0], [1.533, -0.887, 44.376]], "species": ["Mg", "Mg", "Mg", "Ca", "Mg", "Ca", "Si", "Si", "Si", "C", "C", "C", "C", "Si", "Si", "Si", "Si", "C", "C", "C", "C", "Si", "Si", "Si", "Si", "C", "C", "C", "C", "Si", "Si", "Si", "Si", "C", "C", "C", "C", "Si", "Si", "Si", "Si", "C", "C", "C", "C", "Si", "Si", "Si", "Si", "C", "C", "C", "C", "Si", "Si", "Si", "Si", "C", "C", "C", "C", "Si", "Si", "Si", "Si", "C", "C", "C", "C", "Si", "Si", "Si", "Si", "C", "C", "C", "C", "Si", "Si", "Si", "Si", "Mg", "Mg", "Mg", "Ca", "Mg", "Ca", "Mg", "Mg", "Mg", "Ca", "Mg", "Ca", "Mg", "Mg", "Mg", "Ca", "Mg", "Ca"], "cartesian_positions_angstrom": [[-1.531, 4.434, -16.62], [-0.004, 1.787, -16.61], [1.524, 4.434, -16.61], [3.077, 1.774, -14.729], [-0.001, -0.001, -13.939], [-0.002, 3.552, -12.914], [4.32, 1.057, -12.22], [1.831, 1.058, -12.22], [3.075, 3.212, -12.22], [-0.0, 3.552, -10.413], [1.551, 0.896, -10.366], [4.6, 0.896, -10.366], [3.076, 3.537, -10.367], [-0.001, 1.823, -9.797], [-1.498, 4.417, -9.797], [1.496, 4.417, -9.796], [3.076, 1.776, -9.692], [-0.0, 1.772, -7.884], [-1.542, 4.442, -7.885], [1.541, 4.442, -7.883], [3.076, 1.776, -7.835], [-0.0, -0.0, -7.256], [-0.001, 5.318, -7.242], [1.529, 2.669, -7.242], [-1.529, 2.67, -7.242], [-0.001, -0.0, -5.348], [4.616, 2.666, -5.343], [3.076, -0.003, -5.343], [1.535, 2.666, -5.343], [1.539, 4.441, -4.725], [3.076, 1.776, -4.728], [-1.54, 4.441, -4.725], [-0.001, 1.775, -4.725], [1.538, 4.441, -2.831], [3.077, 1.776, -2.831], [-1.538, 4.441, -2.831], [0.0, 1.776, -2.831], [0.0, 3.553, -2.204], [1.538, 0.888, -2.204], [3.077, 3.553, -2.204], [4.615, 0.888, -2.204], [0.0, 3.553, -0.317], [1.538, 0.888, -0.317], [3.077, 3.553, -0.317], [4.615, 0.888, -0.317], [0.0, 0.0, 0.314], [4.615, 2.664, 0.314], [3.077, 0.0, 0.314], [1.538, 2.664, 0.314], [0.0, 0.0, 2.206], [4.615, 2.664, 2.206], [3.077, 0.0, 2.206], [1.538, 2.664, 2.206], [0.0, 3.553, 2.831], [1.538, 0.888, 2.831], [3.077, 3.553, 2.831], [4.615, 0.888, 2.831], [-0.0, 3.553, 4.722], [1.539, 0.888, 4.722], [3.077, 3.552, 4.722], [4.615, 0.888, 4.724], [1.539, 4.44, 5.342], [3.076, 1.777, 5.342], [-1.538, 4.441, 5.341], [0.002, 1.777, 5.341], [1.538, 4.439, 7.236], [0.002, 1.778, 7.235], [3.076, 1.777, 7.236], [-1.538, 4.441, 7.234], [0.001, 5.329, 7.855], [-3.078, 5.33, 7.855], [4.616, 2.664, 7.855], [1.539, 2.664, 7.869], [3.072, 5.331, 9.753], [0.002, 5.33, 9.754], [4.615, 2.662, 9.754], [1.539, 2.664, 9.779], [-1.54, 4.442, 10.382], [0.005, 1.78, 10.416], [3.073, 1.778, 10.415], [1.538, 4.435, 10.416], [3.072, 5.331, 12.598], [3.083, 0.001, 12.597], [4.617, 2.658, 12.597], [1.536, 2.664, 14.175], [-1.538, 4.44, 15.069], [4.615, 0.886, 15.747], [3.054, 3.548, 17.599], [1.529, 0.907, 17.6], [0.008, 3.546, 17.609], [4.614, 0.886, 19.522], [-1.54, 4.439, 20.143], [1.529, 2.666, 20.762], [3.069, 5.329, 22.682], [4.632, 2.642, 22.684], [0.024, 5.319, 22.684], [1.532, 2.663, 24.595], [-1.538, 4.436, 25.22], [4.619, 0.881, 25.868]]}}], "notes_on_the_results": {"notes": ["the search could add or remove atoms at the chemical potentials given, as if from a reservoir, and the interface energy includes what that gained; had the two crystals been their only source, with pure elements left over, the same cells would give 1.45 J/m², or less if those elements reacted in turn"]}, "run_times": ["structure search with the learned potential PET-MAD (99 atoms): 351 s on 16 vCPUs (AMD EPYC).", "r²SCAN relaxation in our DFT code (99 atoms): 102 s on 16 vCPUs (AMD EPYC).", "r²SCAN single point in our DFT code (99 atoms): 221 s on 16 vCPUs (AMD EPYC)."]}